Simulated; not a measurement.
{"formula": "LuFePoO6", "space_group": "P-31c", "property": "altermagnetism and spin splitting", "method": {"name": "r²SCAN+U (U = 2.5 eV on Fe)", "program": "dft", "known_error": "Its classing of a given order agreed with a second analysis for all 137 antiferromagnets in our tests, so it is as sure as the calculated order and structure."}, "notes": ["The values leave out spin–orbit coupling.", "The remaining notes are on the crystal's structure and ground state.", "Nearly all the compounds of Po from which the hull is built are copies of like elements' compounds, so a missing competing phase is likelier than usual.", "In our tests on oxides, the gap in r²SCAN with a U missed measured ones by 0.5 eV on average, and was about as often too wide as too narrow.", "r²SCAN+U can choose the wrong magnetic order, or give one to a crystal that really has none."], "values": {"is_altermagnet": false, "largest_spin_moment_within_a_sphere_μB": 4.02}, "structure": {"cell": {"a": 5.266, "c": 9.554}, "sites": [["Lu", "2b", 0, 0, 0], ["Fe", "2c", "1/3", "2/3", 0.25], ["Po", "2d", "2/3", "1/3", 0.25], ["O", "12i", -0.0021, 0.3506, 0.6342]], "relaxed_in": "r²SCAN+U (U = 2.5 eV on Fe)", "starting_structure": "a guess, made by putting other elements into another crystal's structure, with its cell estimated from like compounds, by learned potentials and a fit to DFT's volumes"}, "ground_state": {"method": "r²SCAN+U", "program": "dft", "energy_above_hull_meV_per_atom": 70, "magnetic_order": "antiferromagnetic"}, "notes_on_the_results": {"notes": ["In the calculated order, spins are opposed in 2/3 of the Fe–Fe pairs at 5.27 Å and in 1/3 at 5.66 Å. The real crystal's pattern can be another.", "It isn't an altermagnet, since a translation takes one spin's atoms to the other's, which makes the two spins' bands the same at every k-point. None of the orders that were searched is one."]}}